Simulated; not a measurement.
{"formula": "CsNiTc2O8", "space_group": "P-1", "property": "electric field gradients and quadrupole couplings", "method": {"name": "r²SCAN+U (U = 2.4 eV on Ni)", "program": "our DFT code", "known_error": "In our tests on 74 crystals, none a known magnet or with a U, 83 quadrupole couplings lay typically 10% from the measured ones, but small ones can be far off, and in four salts with nearly degenerate d orbitals Fe's Mössbauer splittings were mostly 1.6 to 3 times too large."}, "notes": ["The gradients are for atoms at rest. Vzz is the tensor's principal value of largest size. A coupling is the size of eQVzz/h, for the isotope's tabulated quadrupole moment Q (Stone, IAEA, INDC(NDS)-0833, 2021). A site's number counts its element's sites in the structure's order.", "The gradient at Ni is less sure than the known error says. In our repeats of gradients over 0.3 × 10²¹ V/m² that passed our other checks, our DFT code's and VASP's sizes differed by over a quarter at 17 of 48 sites of Ni and 12 of 44 of Ir, against 4% of all others.", "The gradients are those of the magnetic state, whose order, uneven filling of the orbitals or slight distortion can give a site a gradient or an asymmetry that the structure's symmetry forbids. Where it makes a site's atoms differ, the largest is given. An NQR line leaves out the hyperfine field of that order, which would split it.", "The remaining notes are on the crystal's structure and ground state.", "r²SCAN+U can choose the wrong magnetic order, or give one to a crystal that really has none."], "caution": "Some of these results are doubtful; see the notes after them.", "values": {"sites": {"Cs": {"Vzz_1e21_V_per_m2": 3.29, "asymmetry": 0.88, "isotope": "133Cs", "quadrupole_coupling_size_MHz": 0.273, "highest_NQR_line_MHz": 0.054}, "Ni": {"Vzz_1e21_V_per_m2": 2.07, "asymmetry": 0.42, "isotope": "61Ni", "quadrupole_coupling_size_MHz": 8.1, "highest_NQR_line_MHz": 4.17}, "Tc": {"Vzz_1e21_V_per_m2": 7.06, "asymmetry": 0.6, "isotope": "99Tc", "quadrupole_coupling_size_MHz": 22.0, "highest_NQR_line_MHz": 3.56}, "O1": {"Vzz_1e21_V_per_m2": 5.34, "asymmetry": 0.51, "Vzz_axis": "towards a neighbouring Tc", "isotope": "17O", "quadrupole_coupling_size_MHz": 3.31, "highest_NQR_line_MHz": 0.948}, "O2": {"Vzz_1e21_V_per_m2": 4.88, "asymmetry": 0.2, "Vzz_axis": "towards a neighbouring Tc", "isotope": "17O", "quadrupole_coupling_size_MHz": 3.02, "highest_NQR_line_MHz": 0.899}, "O3": {"Vzz_1e21_V_per_m2": 4.81, "asymmetry": 0.42, "Vzz_axis": "towards a neighbouring Tc", "isotope": "17O", "quadrupole_coupling_size_MHz": 2.98, "highest_NQR_line_MHz": 0.865}, "O4": {"Vzz_1e21_V_per_m2": 4.17, "asymmetry": 0.58, "Vzz_axis": "along c (towards a neighbouring Tc)", "isotope": "17O", "quadrupole_coupling_size_MHz": 2.58, "highest_NQR_line_MHz": 0.732}}}, "structure": {"cell": {"a": 5.348, "b": 5.366, "c": 8.512, "alpha": 91.2, "beta": 90.32, "gamma": 119.65}, "sites": [["Cs", "1a", 0, 0, 0], ["Ni", "1b", 0, 0, 0.5], ["Tc", "2i", 0.3483, 0.6645, 0.7025], ["O", "2i", 0.0902, 0.7361, 0.6242], ["O", "2i", 0.2978, 0.3328, 0.6357], ["O", "2i", 0.3069, 0.062, 0.3412], ["O", "2i", 0.317, 0.6493, 0.9039]], "relaxed_in": "r²SCAN+U (U = 2.4 eV on Ni)", "starting_structure": "a calculated one from the Alexandria database"}, "ground_state": {"method": "r²SCAN+U", "program": "our DFT code", "energy_above_hull_meV_per_atom": 61, "magnetic_order": "ferromagnetic", "kind_of_order_is_decided_in_this_method": false}, "notes_on_the_results": {"notes": ["By Löwdin's projections, O1's p orbital along the axis of Vzz holds 1.50 electrons, and the two across it 1.66 each on average; O2's p orbital along the axis of Vzz holds 1.50 electrons, and the two across it 1.66 each on average; O3's p orbital along the axis of Vzz holds 1.50 electrons, and the two across it 1.66 each on average. These counts move charge from anions to cations, so they compare only between sites with like neighbours, and to about 0.03 electron. In our tests an imbalance of under 0.2 electron followed the gradient poorly.", "At Cs, Ni and Tc, a coarser mesh of k-points may change the gradient by up to a quarter, or by 0.04 × 10²¹ V/m² where it is small.", "Where the asymmetry is near 1, Vzz's sign and axis say little.", "The remaining notes are on the crystal's structure and ground state.", "The crystal's relaxation began in space group P-3 with 12 atoms in the primitive cell, and didn't keep that symmetry.", "The magnetic order is undecided, since the lowest states are too close to rank with confidence.", "The electrons with a U may settle in several states, and this is the lowest that a search found in this cell.", "The ground state's Fermi level lies about 0.2 eV above a gap of about 2.5 eV, with 1 electron between them for every 12 atoms.", "The crystal comes out as a metal with its U, which suits insulators: a U favours moments, and an order of charges or orbitals that would open a gap can be missed."]}, "run_times": {"this_property": ["Our DFT code, r²SCAN+U single point with electric field gradients, 2 runs (12 atoms, spin-polarised): 73 s (405 k-points) and 1.7 min (960 k-points) on 16 vCPUs.", "Our DFT code, r²SCAN+U single point (12 atoms, 405 k-points, spin-polarised): 1.7 min on 16 vCPUs (Intel Xeon).", "Together these used 74 vCPU-minutes."]}}